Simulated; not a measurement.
{"material": "amorphous SiO₂/largely crystalline HfO₂ with an oxide layer of 75% Al and 25% Li", "family": "dipole layers between amorphous silica and largely crystalline hafnia", "design": {"dopant": "Al", "codopant": "Li", "share": 25}, "added_cations_1e14_per_cm2": {"Al": 5.44, "Li": 1.81}, "method": "Learned potentials made this structure. NEP89 quenched the two films, and PET-MAD relaxed them, and then, with every mass set to 25 u, melted the middle of the stack at 5000 K, held it at 3200 K for 4.5 ps, cooled it to 1400 K in 9 ps and then to 100 K, and relaxed it. r²SCAN at 500 eV (PAW, Γ point, dipole correction) then relaxed it for up to 12 steps, towards 0.12 eV/Å. Atoms tagged 0 stayed where the potentials put them, and those tagged 2 moved as one body. The undoped stacks' and crystalline oxides' values were calculated beforehand in the DFT code, with the same PAW files. A threshold shift is the vacuum step of a blank, which is the same stack with a layer of HfO₂, less this stack's.", "check_against_measurements": "This method missed its check: for six elements, differences between mean shifts were 0.32 V off, where 0.25 was allowed and predicting no change gives 0.44. That supports a large change's direction, and not its size. The other quantities are unchecked. Measured with Al alone, in other stacks: +40 mV for each 10¹⁴/cm² (Suarez-Segovia et al., IEEE Electron Device Letters), and +0.12 V for 0.56 nm of its oxide (Zheng et al., IEEE Transactions on Electron Devices, 2022). No measured shift was compared for Li.", "limits": "There is no silicon channel, gate metal or fixed charge, and the layer was put at the interface by hand. The potentials have no explicit long-range electrostatics. PET-MAD's energies favour large dipoles more than r²SCAN's do, so it probably exaggerates differences between layers. The slab's free faces can set its gap. The melt's height is fixed by an assumed volume for each oxide, which the added thickness mostly repeats.", "note": "This is one small glass. Its step scatters from glass to glass by 0.6 to 1.2 V, depending on the layer, so only the mean of many is a prediction. A state's shares are as the DFT code divides it among the atoms, and another division would give other shares.", "zero_of_the_shifts": "The blank only adds HfO₂ to HfO₂, which should shift nothing, yet its vacuum step lies 0.26 ± 0.05 V from that of the stack with no layer, for an unknown cause. So the zero of these shifts is unsure by about that much, and those from the blank were mostly more negative than the measured ones.", "threshold_shift_of_all_cells_V": {"mean": -0.305, "standard_error": 0.081, "cells": 128, "mean_from_the_stack_with_no_layer": -0.041}, "r2SCAN": {"vacuum_step_hafnia_less_silica_eV": 0.12, "slab_gap_eV": 4.205, "highest_filled_state_shares": {"O": 0.95, "Si": 0.0, "Hf": 0.05, "Al": 0.0, "Li": 0.0}, "lowest_empty_state_shares": {"O": 0.66, "Si": 0.2, "Hf": 0.11, "Al": 0.01, "Li": 0.01}, "threshold_shift_V": -1.41, "largest_force_left_eV_per_angstrom": 0.111, "dopants": {"Al": {"effective_coordination_number": 4.13, "oxygen_bond_angstrom": 1.785, "share_of_its_oxygens_on_Si": 0.27, "share_of_its_oxygens_on_Hf": 0.77}, "Li": {"effective_coordination_number": 3.43, "oxygen_bond_angstrom": 2.006, "share_of_its_oxygens_on_Si": 0.71, "share_of_its_oxygens_on_Hf": 0.29}}, "Si_O_Si_bridges": 44, "oxygens_on_one_Si": 8, "O_O_bonds": 0}, "structure_from_the_learned_potentials": {"cell_angstrom": [10.5, 10.5, 28.0], "elements": "O O O Si O Si Si Si Si O O O Si O O Si O O Si O Si O O Si O Si O Si O Si O O O O O Si O O Si O Si O O O O O O Si O O O O O O O Si O Si Si Si Si O Si O O O O O Si O O O O Hf O Hf Hf O O O O O O O O O Hf Hf O O O Hf O Hf O O O O Hf O Hf O O O Hf O Hf Hf O O O O Hf Hf Hf O Hf Hf O Hf O O O Hf Hf Hf O O O Hf O Hf O O O O O O O O Hf O O O O Al O Li O O O O Al O Al O O Al O Al Li Al", "tags": "101001111001011111000011000010001111110101010010000100011110101101010100221221221222211121211122222122112111212212211112111122121221112121111222111111111111111111", "positions_angstrom": [[2.494, 5.021, 10.424], [8.64, 5.703, 7.475], [2.008, 9.689, 8.992], [5.654, 4.928, 6.665], [6.681, 10.021, 8.775], [6.212, 1.063, 9.074], [2.944, 1.88, 13.962], [2.98, 6.28, 11.358], [1.473, 4.73, 9.199], [6.353, 4.644, 8.112], [8.553, 8.902, 7.357], [2.286, 1.541, 12.54], [1.719, 0.686, 8.456], [8.69, 0.558, 11.969], [9.528, 5.936, 11.321], [9.598, 9.916, 11.283], [4.952, 0.817, 10.06], [0.649, 10.176, 11.586], [2.967, 1.622, 5.887], [2.766, 3.223, 5.576], [8.082, 9.222, 8.854], [2.188, 3.916, 7.945], [7.837, 7.75, 9.686], [1.982, 0.549, 11.314], [8.873, 7.211, 5.328], [7.969, 4.474, 8.322], [9.904, 9.843, 5.316], [2.728, 4.519, 6.53], [4.596, 1.972, 14.251], [0.227, 0.651, 5.857], [0.451, 7.987, 6.698], [4.494, 1.259, 5.394], [9.046, 3.131, 11.707], [9.256, 9.963, 9.682], [8.116, 4.557, 9.874], [2.881, 8.38, 9.249], [1.729, 1.418, 9.925], [7.079, 6.615, 11.907], [8.563, 2.838, 5.934], [3.263, 10.046, 11.443], [8.208, 5.837, 5.904], [7.344, 1.826, 9.979], [2.876, 1.287, 7.481], [6.744, 2.157, 12.593], [8.455, 3.114, 7.548], [5.592, 3.574, 5.8], [2.64, 6.364, 12.898], [9.53, 8.482, 6.144], [0.432, 0.506, 7.473], [6.58, 5.996, 5.857], [1.726, 0.815, 5.195], [2.374, 7.548, 10.526], [4.114, 5.325, 6.791], [0.811, 6.047, 8.484], [7.326, 1.817, 5.519], [8.424, 7.144, 11.143], [5.307, 7.438, 13.611], [4.72, 9.863, 10.763], [5.603, 6.216, 12.631], [1.43, 6.865, 7.232], [7.908, 1.945, 11.55], [1.761, 5.754, 6.081], [9.441, 4.388, 10.784], [0.211, 3.972, 9.882], [8.563, 4.352, 5.248], [4.646, 6.266, 11.267], [5.712, 1.647, 7.632], [4.451, 8.732, 9.556], [5.797, 2.002, 6.062], [9.157, 8.434, 11.794], [2.737, 7.598, 7.862], [9.898, 2.016, 5.553], [8.068, 3.195, 20.992], [9.542, 10.194, 22.376], [1.705, 10.059, 17.162], [9.544, 3.194, 22.376], [1.705, 8.444, 21.273], [3.968, 7.844, 17.958], [0.338, 4.942, 22.744], [2.818, 6.694, 20.989], [9.603, 0.33, 16.88], [5.539, 6.696, 20.795], [8.397, 1.446, 22.805], [3.146, 4.944, 22.803], [8.066, 6.697, 20.992], [4.192, 1.396, 18.393], [5.333, 3.154, 18.597], [0.005, 6.846, 18.698], [0.337, 8.445, 22.747], [1.414, 8.48, 19.082], [5.538, 10.194, 20.795], [0.028, 10.277, 18.652], [1.411, 3.252, 17.227], [7.882, 4.931, 17.29], [0.291, 3.194, 20.788], [5.586, 1.444, 22.752], [2.82, 3.194, 20.988], [8.397, 8.446, 22.805], [4.292, 3.193, 22.379], [3.885, 3.305, 16.74], [6.955, 1.446, 21.28], [3.144, 1.445, 22.802], [3.224, 5.676, 15.575], [2.339, 8.345, 15.426], [6.957, 4.945, 21.278], [7.418, 9.619, 16.876], [4.29, 4.135, 14.884], [8.022, 1.591, 17.452], [0.289, 10.193, 20.789], [6.662, 4.871, 19.133], [0.289, 6.695, 20.79], [8.398, 4.947, 22.804], [5.388, 6.739, 18.721], [6.953, 8.446, 21.282], [1.707, 4.943, 21.273], [1.394, 4.933, 19.177], [2.59, 1.558, 17.341], [8.404, 10.061, 15.215], [9.401, 5.122, 18.726], [4.289, 10.194, 22.379], [0.472, 6.365, 14.516], [1.466, 6.692, 17.293], [1.457, 1.438, 19.038], [2.558, 4.944, 17.471], [1.706, 1.445, 21.272], [9.542, 6.695, 22.376], [6.643, 8.348, 19.196], [5.586, 4.944, 22.749], [6.566, 3.336, 17.033], [4.29, 6.693, 22.379], [5.541, 3.194, 20.794], [9.184, 6.799, 14.99], [9.413, 1.483, 19.069], [4.156, 4.988, 18.642], [3.144, 8.444, 22.801], [9.332, 8.602, 18.844], [0.337, 1.445, 22.744], [6.767, 6.722, 17.27], [9.123, 3.216, 17.208], [6.721, 1.586, 19.036], [10.473, 3.266, 18.723], [2.817, 10.195, 20.989], [8.066, 10.195, 20.992], [5.585, 8.444, 22.754], [2.619, 3.442, 14.182], [2.155, 6.764, 14.555], [7.633, 1.492, 15.35], [5.491, 10.394, 18.95], [5.908, 9.258, 11.642], [6.449, 10.228, 14.147], [2.335, 0.893, 15.128], [9.209, 7.125, 16.955], [7.817, 8.204, 17.838], [7.946, 8.238, 14.194], [6.323, 1.442, 14.11], [8.189, 5.194, 15.32], [5.47, 4.832, 13.419], [1.377, 9.83, 15.357], [10.311, 9.574, 14.698], [2.381, 8.274, 17.427], [5.803, 7.403, 10.122], [6.407, 8.737, 13.326]]}, "structure_after_r2SCAN": {"cell_angstrom": [10.5, 10.5, 28.0], "elements": "O O O Si O Si Si Si Si O O O Si O O Si O O Si O Si O O Si O Si O Si O Si O O O O O Si O O Si O Si O O O O O O Si O O O O O O O Si O Si Si Si Si O Si O O O O O Si O O O O Hf O Hf Hf O O O O O O O O O Hf Hf O O O Hf O Hf O O O O Hf O Hf O O O Hf O Hf Hf O O O O Hf Hf Hf O Hf Hf O Hf O O O Hf Hf Hf O O O Hf O Hf O O O O O O O O Hf O O O O Al O Li O O O O Al O Al O O Al O Al Li Al", "tags": "101001111001011111000011000010001111110101010010000100011110101101010100221221221222211121211122222122112111212212211112111122121221112121111222111111111111111111", "positions_angstrom": [[2.496, 5.113, 10.435], [8.64, 5.703, 7.475], [1.907, 9.699, 8.993], [5.654, 4.928, 6.665], [6.681, 10.021, 8.775], [6.205, 1.068, 9.057], [2.584, 2.435, 13.849], [2.898, 6.417, 11.365], [1.483, 4.746, 9.219], [6.353, 4.644, 8.112], [8.553, 8.902, 7.357], [2.128, 1.911, 12.395], [1.719, 0.686, 8.456], [8.434, 0.614, 11.982], [9.444, 5.982, 11.348], [9.467, 10.021, 11.352], [4.893, 0.928, 9.99], [0.501, 10.423, 11.639], [2.967, 1.622, 5.887], [2.766, 3.223, 5.576], [8.082, 9.222, 8.854], [2.188, 3.916, 7.945], [7.814, 7.789, 9.718], [1.84, 0.773, 11.313], [8.873, 7.211, 5.328], [7.969, 4.474, 8.322], [9.904, 9.843, 5.316], [2.728, 4.519, 6.53], [4.205, 2.495, 14.2], [0.227, 0.651, 5.857], [0.451, 7.987, 6.698], [4.494, 1.259, 5.394], [8.997, 3.146, 11.697], [9.205, 9.999, 9.726], [8.123, 4.573, 9.865], [2.81, 8.419, 9.226], [1.656, 1.505, 9.853], [7.006, 6.745, 11.966], [8.563, 2.838, 5.934], [3.124, 10.269, 11.446], [8.208, 5.837, 5.904], [7.336, 1.873, 9.901], [2.876, 1.287, 7.481], [6.512, 2.422, 12.365], [8.455, 3.114, 7.548], [5.592, 3.574, 5.8], [2.48, 6.634, 12.873], [9.53, 8.482, 6.144], [0.432, 0.506, 7.473], [6.58, 5.996, 5.857], [1.726, 0.815, 5.195], [2.258, 7.635, 10.495], [4.114, 5.325, 6.791], [0.811, 6.047, 8.484], [7.326, 1.817, 5.519], [8.366, 7.212, 11.198], [5.13, 7.699, 13.601], [4.548, 10.029, 10.72], [5.499, 6.452, 12.674], [1.43, 6.865, 7.232], [7.773, 2.053, 11.496], [1.761, 5.754, 6.081], [9.418, 4.431, 10.817], [0.216, 4.028, 9.942], [8.563, 4.352, 5.248], [4.559, 6.481, 11.29], [5.712, 1.647, 7.632], [4.334, 8.875, 9.537], [5.797, 2.002, 6.062], [9.133, 8.496, 11.844], [2.737, 7.598, 7.862], [9.898, 2.016, 5.553], [7.195, 3.866, 20.725], [8.669, 10.864, 22.11], [1.062, 10.63, 16.924], [8.67, 3.865, 22.11], [0.831, 9.114, 21.007], [3.3, 8.62, 17.793], [-0.536, 5.613, 22.478], [1.944, 7.364, 20.722], [9.038, 0.898, 16.647], [4.665, 7.366, 20.528], [7.523, 2.116, 22.538], [2.272, 5.615, 22.536], [7.193, 7.368, 20.726], [3.307, 2.048, 18.291], [4.448, 3.852, 18.317], [-0.75, 7.494, 18.419], [-0.536, 9.115, 22.481], [0.65, 9.122, 18.83], [4.664, 10.865, 20.529], [-0.665, 10.837, 18.429], [0.477, 3.865, 16.978], [7.045, 5.557, 16.924], [-0.582, 3.864, 20.522], [4.712, 2.114, 22.485], [1.946, 3.865, 20.722], [7.524, 9.117, 22.539], [3.418, 3.864, 22.112], [2.958, 3.848, 16.65], [6.082, 2.116, 21.014], [2.271, 2.116, 22.535], [2.775, 6.261, 15.526], [1.883, 8.93, 15.182], [6.083, 5.616, 21.012], [6.797, 10.367, 16.685], [3.909, 4.698, 14.932], [7.282, 1.942, 17.298], [-0.585, 10.864, 20.523], [5.832, 5.491, 18.823], [-0.584, 7.365, 20.523], [7.525, 5.617, 22.538], [4.663, 7.402, 18.45], [6.08, 9.116, 21.015], [0.834, 5.613, 21.007], [0.509, 5.582, 18.907], [1.768, 2.189, 17.148], [7.969, 10.674, 15.0], [8.586, 5.829, 18.293], [3.415, 10.864, 22.113], [0.129, 6.922, 14.292], [0.797, 7.346, 17.056], [0.596, 2.072, 18.807], [1.725, 5.525, 17.235], [0.832, 2.115, 21.006], [8.669, 7.365, 22.11], [5.852, 9.034, 18.928], [4.713, 5.614, 22.482], [5.372, 4.409, 16.463], [3.416, 7.363, 22.112], [4.668, 3.864, 20.528], [8.862, 7.471, 14.782], [8.583, 2.013, 18.839], [3.303, 5.686, 18.417], [2.271, 9.115, 22.534], [8.547, 9.225, 18.727], [-0.536, 2.116, 22.478], [6.162, 7.438, 17.043], [8.058, 3.763, 17.079], [5.847, 2.328, 18.653], [9.563, 3.899, 18.452], [1.943, 10.865, 20.723], [7.192, 10.866, 20.726], [4.712, 9.115, 22.488], [2.251, 3.978, 14.022], [1.81, 7.29, 14.391], [7.124, 2.069, 15.141], [4.439, 10.963, 18.7], [5.734, 9.388, 11.568], [5.904, 10.718, 13.98], [1.84, 1.486, 14.97], [8.703, 8.116, 16.63], [7.112, 8.912, 17.631], [7.579, 8.854, 14.034], [5.859, 1.943, 13.902], [7.788, 5.918, 15.125], [5.242, 5.099, 13.474], [0.928, 10.41, 15.107], [9.866, 10.198, 14.428], [1.714, 8.9, 17.217], [5.757, 7.694, 10.264], [5.996, 9.156, 13.317]]}, "run_times": ["melt and quench of 2 cells with the learned potential PET-MAD, 64 runs (162 atoms): 2,732 to 5,122 s each on 4 vCPUs (AMD EPYC, Intel Xeon).", "r²SCAN relaxation, 128 runs (162 atoms): 128 to 1,038 s each on 16 vCPUs (AMD EPYC, Intel Xeon).", "HSE06 single point, 4 runs (162 atoms): 562 to 957 s each on 16 vCPUs (AMD EPYC, Intel Xeon)."]}